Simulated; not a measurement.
{"formula": "Cu3TiO4", "space_group": "P2/m", "property": "magnetic ground state among collinear orders", "method": {"name": "r²SCAN+U (U = 1.4 eV on Ti)", "program": "dft", "known_error": "On oxides and halides with a U in our tests, it told rightly whether a magnet has a net moment or is an antiferromagnet in 158 of 184, missed measured ordered moments by 0.3 μB on average, and gave an order to 10 of 11 that really have none. Its competing phases and elements may have used one too. Put on one zero, their energies agreed within 0.13 meV per atom in nine of ten, but about one magnetic run in fifty ended in another state."}, "notes": ["The moments are spins alone, and a site's is that within a sphere whose radius is about 0.4 of its atom's shortest bond.", "A label such as Cu3 counts that element's sites, in the structure's order.", "r²SCAN binds monovalent Cu in oxides too weakly against divalent Cu and the metal, by about 0.1 eV for each Cu atom in our test against measurement. So it makes Cu₂O unstable against CuO and Cu, though the real one is stable."], "caution": "Some of these results are doubtful; see the notes after them.", "values": {"magnetic_order": "antiferromagnetic", "kind_of_order_is_decided_in_this_method": true, "net_moment_μB_per_formula_unit": 0.0, "site_moments_μB": {"Cu3": [0.63, -0.63], "O1": [0.14, -0.14, 0.0]}, "list_of_orders": [{"order": "spins opposed in none of the Cu3–Cu3 pairs at 2.96 Å, all at 5.47 Å and all at 5.99 Å", "energy_meV_per_magnetic_atom": -2.0}, {"order": "spins opposed in half of the Cu3–Cu3 pairs at 2.96 Å, all at 5.47 Å and all at 5.99 Å", "energy_meV_per_magnetic_atom": -1.8}, {"order": "the ground state's order (spins opposed in half of the Cu3–Cu3 pairs at 2.96 Å, half at 5.47 Å and all at 5.99 Å)", "energy_meV_per_magnetic_atom": -1.7}, {"order": "spins opposed in none of the Cu3–Cu3 pairs at 2.96 Å, all at 5.47 Å and half at 5.99 Å", "energy_meV_per_magnetic_atom": -1.7}, {"order": "parallel spins", "energy_meV_per_magnetic_atom": 0}, {"order": "spins opposed in all of the Cu3–Cu3 pairs at 2.96 Å, none at 5.47 Å and all at 5.99 Å", "energy_meV_per_magnetic_atom": 1.9}]}, "structure": {"cell": {"a": 5.469, "b": 2.961, "c": 5.986, "beta": 108.76}, "sites": [["Cu", "1a", 0, 0, 0], ["Cu", "1e", 0.5, 0.5, 0], ["Cu", "1f", 0, 0.5, 0.5], ["Ti", "1g", 0.5, 0, 0.5], ["O", "2m", 0.1144, 0, 0.3295], ["O", "2n", 0.449, 0.5, 0.69]], "relaxed_in": "r²SCAN+U (U = 1.4 eV on Ti)", "starting_structure": "a calculated one from the Alexandria database"}, "ground_state": {"method": "r²SCAN+U", "program": "dft", "energy_above_hull_meV_per_atom": 57}, "notes_on_the_results": {"notes": ["By their coarse meshes of k-points, the list's energies can be several meV off.", "Another structure of this formula, one from the Materials Project in space group Pnnm, lies 21 meV per atom below the crystal.", "Spins are opposed in half of the Cu3–Cu3 pairs at 2.96 Å. The spins form (1 1 −2) layers 2.1 Å apart, two up and two down.", "This is the lowest state found from 13 collinear starts. The list's distances and energies, per magnetic atom, are from rougher runs with fewer k-points, on the structure relaxed from parallel spins. With the two compared states relaxed and with the full k-points, this state lies 2.9 meV per magnetic atom below parallel spins. The order that is lowest in the list ends 1.0 meV per magnetic atom above this one. The list leaves out further states, from −1.3 up. The atoms that count as magnetic here are 1/3 of the Cu.", "In its magnetic order, a distortion shifts atoms by up to 0.04 Å, which is averaged out in the structure that is given.", "The crystal has moments on Cu, which has no U, and in our tests on such compounds the gap in r²SCAN+U was typically a third of HSE06's."]}}